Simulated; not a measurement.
{"material": "amorphous Be₀.₈Ti₀.₂O₁.₂ on 4H-SiC", "family": "amorphous insulators on GaN and silicon carbide", "design": {"channel": "4H-SiC", "host": "Be", "guest": "Ti", "share": 0.2, "nitrogen": 0}, "what": "one periodic stack of amorphous Be₀.₈Ti₀.₂O₁.₂ and 4H-SiC(0001), with two interfaces", "formula": "Be44Ti11C120H24O78Si120", "method": "Quenched from the melt with the learned potential PET-MAD, and partly relaxed in r²SCAN with the channel's inner planes held. The barriers use this stack's line-up, HSE06 edges for the channel, and dielectric-dependent PBE0 edges for the vibrating glass. The channel is two mirrored halves, whose backs are capped with hydrogen and face each other across a gap.", "check_against_measurements": {"summary": "Barriers for holes were compared with 18 photoemission values from three groups, mostly of simple oxides on GaN. A change of insulator within one group's values was 0.63 eV off, against 1.03 eV for predicting no change, but among the metal oxides alone it was hardly better than predicting no change. Barriers for electrons failed the same check (1.6 eV off, no better than no change), and oxynitrides, the interface's own dipole and the other properties are unchecked.", "properties": {"barrier for holes": {"bar": "missed, with an error in a change of 0.63 eV, where 0.5 was allowed and predicting no change gives 1.03", "least_change_taken_as_resolved": "0.65 eV"}}, "failed": {"barrier for electrons": "an error in a change of 1.63 eV, against a bar of 0.50 and 1.60 for predicting no change"}}, "known_limit": "Against 12 measured cases on GaN and SiC, ten of this method's conduction edges were within about 0.8 eV, as often high as low. MgO's was about 3 eV too low, and that of an oxide of Al and Ti 1.5 eV too high. So a change in the barrier for electrons between insulators was no better than predicting none.", "caveats": ["By our own rule, a cell is partly crystallised if its cations' strongest Bragg peak is over half a perfect crystal's. Glassy ones have 0.15 to 0.4 of it, and some lie between.", "The hybrid's gaps of these glasses can miss those of real films by about 2 eV either way. Silica's is 9.9 eV against a measured 8.9 (Afanas'ev and Stesmans, 2000), and MgO's barriers on GaN are 2.3 eV for holes and 0.1 for electrons, against a measured 1.2 and 2.8 (Supardan and colleagues, 2019)."], "quench_ps": 14.4, "partly_crystallised": false, "strongest_bragg_peak_of_the_cations": 0.237, "barriers_ev": {"electrons": 0.888, "holes": 2.097}, "r2scan_gap_at_one_k_point_ev": 2.195, "largest_force_left_ev_angstrom": 0.082, "structure_from_learned_potential": {"lattice_angstrom": [[9.228, 5.328, 0.0], [-9.228, 5.328, 0.0], [0.0, 0.0, 44.498]], "sites_fractional": [["Si", 0.0006, 0.5017, 0.6161], ["Si", 0.1687, 0.8356, 0.6153], ["Si", 0.9983, 0.0018, 0.6153], ["Si", 0.1669, 0.3369, 0.6175], ["Si", 0.3372, 0.6691, 0.6169], ["Si", 0.3311, 0.1651, 0.6137], ["Si", 0.4996, 0.4981, 0.6153], ["Si", 0.6625, 0.8326, 0.6152], ["Si", 0.4988, 0.0019, 0.616], ["Si", 0.6638, 0.3345, 0.6155], ["Si", 0.8316, 0.6727, 0.618], ["Si", 0.8308, 0.1707, 0.6156], ["C", 0.1682, 0.6678, 0.6026], ["C", 0.3335, 0.0005, 0.6009], ["C", 0.1652, 0.1692, 0.6024], ["C", 0.3329, 0.5003, 0.6023], ["C", 0.4996, 0.8367, 0.6016], ["C", 0.4982, 0.3322, 0.6007], ["C", 0.6645, 0.6669, 0.6016], ["C", 0.8305, 0.0016, 0.6021], ["C", 0.6646, 0.1682, 0.6016], ["C", 0.8326, 0.5036, 0.6035], ["C", 0.0007, 0.8353, 0.6022], ["C", 0.0002, 0.3344, 0.6019], ["Si", 0.167, 0.6667, 0.5597], ["Si", 0.3335, 0.9999, 0.5588], ["Si", 0.1662, 0.1674, 0.5594], ["Si", 0.3331, 0.5, 0.5597], ["Si", 0.4999, 0.8339, 0.5593], ["Si", 0.4999, 0.3332, 0.5588], ["Si", 0.6662, 0.6665, 0.5594], ["Si", 0.8326, 0.0003, 0.5594], ["Si", 0.6662, 0.1667, 0.5592], ["Si", 0.8331, 0.501, 0.56], ["Si", 0.9999, 0.8333, 0.5596], ["Si", 0.0003, 0.3335, 0.5595], ["C", 0.1667, 0.5, 0.5452], ["C", 0.3333, 0.8333, 0.5452], ["C", 0.1667, 1.0, 0.5452], ["C", 0.3333, 0.3333, 0.5452], ["C", 0.5, 0.6667, 0.5452], ["C", 0.5, 0.1667, 0.5452], ["C", 0.6667, 0.5, 0.5452], ["C", 0.8333, 0.8333, 0.5452], ["C", 0.6667, 1.0, 0.5452], ["C", 0.8333, 0.3333, 0.5452], ["C", 0.0, 0.6667, 0.5452], ["C", 0.0, 0.1667, 0.5452], ["Si", 0.1667, 0.5, 0.5027], ["Si", 0.3333, 0.8333, 0.5027], ["Si", 0.1667, 1.0, 0.5027], ["Si", 0.3333, 0.3333, 0.5027], ["Si", 0.5, 0.6667, 0.5027], ["Si", 0.5, 0.1667, 0.5027], ["Si", 0.6667, 0.5, 0.5027], ["Si", 0.8333, 0.8333, 0.5027], ["Si", 0.6667, 1.0, 0.5027], ["Si", 0.8333, 0.3333, 0.5027], ["Si", 0.0, 0.6667, 0.5027], ["Si", 0.0, 0.1667, 0.5027], ["C", 0.1667, 0.6667, 0.4885], ["C", 0.3333, 0.0, 0.4885], ["C", 0.1667, 0.1667, 0.4885], ["C", 0.3333, 0.5, 0.4885], ["C", 0.5, 0.8333, 0.4885], ["C", 0.5, 0.3333, 0.4885], ["C", 0.6667, 0.6667, 0.4885], ["C", 0.8333, 0.0, 0.4885], ["C", 0.6667, 0.1667, 0.4885], ["C", 0.8333, 0.5, 0.4885], ["C", 0.0, 0.8333, 0.4885], ["C", 0.0, 0.3333, 0.4885], ["Si", 0.1667, 0.6667, 0.4461], ["Si", 0.3333, 0.0, 0.4461], ["Si", 0.1667, 0.1667, 0.4461], ["Si", 0.3333, 0.5, 0.4461], ["Si", 0.5, 0.8333, 0.4461], ["Si", 0.5, 0.3333, 0.4461], ["Si", 0.6667, 0.6667, 0.4461], ["Si", 0.8333, 0.0, 0.4461], ["Si", 0.6667, 0.1667, 0.4461], ["Si", 0.8333, 0.5, 0.4461], ["Si", 0.0, 0.8333, 0.4461], ["Si", 0.0, 0.3333, 0.4461], ["C", 1.0, 0.5, 0.4321], ["C", 0.1667, 0.8333, 0.4321], ["C", 0.0, 0.0, 0.4321], ["C", 0.1667, 0.3333, 0.4321], ["C", 0.3333, 0.6667, 0.4321], ["C", 0.3333, 0.1667, 0.4321], ["C", 0.5, 0.5, 0.4321], ["C", 0.6667, 0.8333, 0.4321], ["C", 0.5, 1.0, 0.4321], ["C", 0.6667, 0.3333, 0.4321], ["C", 0.8333, 0.6667, 0.4321], ["C", 0.8333, 0.1667, 0.4321], ["Si", 1.0, 0.5, 0.3895], ["Si", 0.1667, 0.8333, 0.3895], ["Si", 0.0, 0.0, 0.3895], ["Si", 0.1667, 0.3333, 0.3895], ["Si", 0.3333, 0.6667, 0.3895], ["Si", 0.3333, 0.1667, 0.3895], ["Si", 0.5, 0.5, 0.3895], ["Si", 0.6667, 0.8333, 0.3895], ["Si", 0.5, 1.0, 0.3895], ["Si", 0.6667, 0.3333, 0.3895], ["Si", 0.8333, 0.6667, 0.3895], ["Si", 0.8333, 0.1667, 0.3895], ["C", 0.1667, 0.6667, 0.3753], ["C", 0.3333, 0.0, 0.3753], ["C", 0.1667, 0.1667, 0.3753], ["C", 0.3333, 0.5, 0.3753], ["C", 0.5, 0.8333, 0.3753], ["C", 0.5, 0.3333, 0.3753], ["C", 0.6667, 0.6667, 0.3753], ["C", 0.8333, 0.0, 0.3753], ["C", 0.6667, 0.1667, 0.3753], ["C", 0.8333, 0.5, 0.3753], ["C", 0.0, 0.8333, 0.3753], ["C", 0.0, 0.3333, 0.3753], ["H", 0.1667, 0.6667, 0.3513], ["H", 0.3333, 0.0, 0.3513], ["H", 0.1667, 0.1667, 0.3513], ["H", 0.3333, 0.5, 0.3513], ["H", 0.5, 0.8333, 0.3513], ["H", 0.5, 0.3333, 0.3513], ["H", 0.6667, 0.6667, 0.3513], ["H", 0.8333, 0.0, 0.3513], ["H", 0.6667, 0.1667, 0.3513], ["H", 0.8333, 0.5, 0.3513], ["H", 0.0, 0.8333, 0.3513], ["H", 0.0, 0.3333, 0.3513], ["Si", 0.9938, 0.4947, 0.0012], ["Si", 0.1655, 0.8386, 0.9993], ["Si", 0.9993, 0.0016, 0.0018], ["Si", 0.1659, 0.3416, 0.9989], ["Si", 0.3355, 0.671, 0.9995], ["Si", 0.3349, 0.1697, 0.9992], ["Si", 0.505, 0.5138, 0.9973], ["Si", 0.6733, 0.8373, 0.0016], ["Si", 0.5028, 0.0025, 0.0012], ["Si", 0.6666, 0.3341, 0.0004], ["Si", 0.8344, 0.6636, 0.9992], ["Si", 0.8375, 0.1674, 0.0019], ["C", 0.1649, 0.6685, 0.0122], ["C", 0.3342, 0.0026, 0.0142], ["C", 0.1685, 0.172, 0.0126], ["C", 0.3345, 0.5036, 0.0133], ["C", 0.5022, 0.8351, 0.0139], ["C", 0.5002, 0.3393, 0.0122], ["C", 0.6711, 0.6695, 0.0142], ["C", 0.8353, 0.002, 0.016], ["C", 0.6693, 0.1688, 0.0145], ["C", 0.8313, 0.4989, 0.015], ["C", 0.9989, 0.8337, 0.0143], ["C", 0.0013, 0.3344, 0.0156], ["Si", 0.1664, 0.6671, 0.056], ["Si", 0.3332, 0.0005, 0.0566], ["Si", 0.1675, 0.1682, 0.0561], ["Si", 0.3337, 0.5004, 0.056], ["Si", 0.5001, 0.8332, 0.0566], ["Si", 0.4999, 0.3349, 0.0558], ["Si", 0.6675, 0.6666, 0.0564], ["Si", 0.8336, 0.0001, 0.0576], ["Si", 0.6672, 0.1674, 0.0569], ["Si", 0.8326, 0.4997, 0.0569], ["Si", 0.9994, 0.8329, 0.0566], ["Si", 0.0005, 0.3336, 0.0572], ["C", 0.1667, 0.5, 0.0706], ["C", 0.3333, 0.8333, 0.0706], ["C", 0.1667, 1.0, 0.0706], ["C", 0.3333, 0.3333, 0.0706], ["C", 0.5, 0.6667, 0.0706], ["C", 0.5, 0.1667, 0.0706], ["C", 0.6667, 0.5, 0.0706], ["C", 0.8333, 0.8333, 0.0706], ["C", 0.6667, 1.0, 0.0706], ["C", 0.8333, 0.3333, 0.0706], ["C", 0.0, 0.6667, 0.0706], ["C", 0.0, 0.1667, 0.0706], ["Si", 0.1667, 0.5, 0.1132], ["Si", 0.3333, 0.8333, 0.1132], ["Si", 0.1667, 1.0, 0.1132], ["Si", 0.3333, 0.3333, 0.1132], ["Si", 0.5, 0.6667, 0.1132], ["Si", 0.5, 0.1667, 0.1132], ["Si", 0.6667, 0.5, 0.1132], ["Si", 0.8333, 0.8333, 0.1132], ["Si", 0.6667, 1.0, 0.1132], ["Si", 0.8333, 0.3333, 0.1132], ["Si", 0.0, 0.6667, 0.1132], ["Si", 0.0, 0.1667, 0.1132], ["C", 0.1667, 0.6667, 0.1273], ["C", 0.3333, 0.0, 0.1273], ["C", 0.1667, 0.1667, 0.1273], ["C", 0.3333, 0.5, 0.1273], ["C", 0.5, 0.8333, 0.1273], ["C", 0.5, 0.3333, 0.1273], ["C", 0.6667, 0.6667, 0.1273], ["C", 0.8333, 0.0, 0.1273], ["C", 0.6667, 0.1667, 0.1273], ["C", 0.8333, 0.5, 0.1273], ["C", 0.0, 0.8333, 0.1273], ["C", 0.0, 0.3333, 0.1273], ["Si", 0.1667, 0.6667, 0.1698], ["Si", 0.3333, 0.0, 0.1698], ["Si", 0.1667, 0.1667, 0.1698], ["Si", 0.3333, 0.5, 0.1698], ["Si", 0.5, 0.8333, 0.1698], ["Si", 0.5, 0.3333, 0.1698], ["Si", 0.6667, 0.6667, 0.1698], ["Si", 0.8333, 0.0, 0.1698], ["Si", 0.6667, 0.1667, 0.1698], ["Si", 0.8333, 0.5, 0.1698], ["Si", 0.0, 0.8333, 0.1698], ["Si", 0.0, 0.3333, 0.1698], ["C", 1.0, 0.5, 0.1838], ["C", 0.1667, 0.8333, 0.1838], ["C", 0.0, 0.0, 0.1838], ["C", 0.1667, 0.3333, 0.1838], ["C", 0.3333, 0.6667, 0.1838], ["C", 0.3333, 0.1667, 0.1838], ["C", 0.5, 0.5, 0.1838], ["C", 0.6667, 0.8333, 0.1838], ["C", 0.5, 1.0, 0.1838], ["C", 0.6667, 0.3333, 0.1838], ["C", 0.8333, 0.6667, 0.1838], ["C", 0.8333, 0.1667, 0.1838], ["Si", 1.0, 0.5, 0.2263], ["Si", 0.1667, 0.8333, 0.2263], ["Si", 0.0, 0.0, 0.2263], ["Si", 0.1667, 0.3333, 0.2263], ["Si", 0.3333, 0.6667, 0.2263], ["Si", 0.3333, 0.1667, 0.2263], ["Si", 0.5, 0.5, 0.2263], ["Si", 0.6667, 0.8333, 0.2263], ["Si", 0.5, 1.0, 0.2263], ["Si", 0.6667, 0.3333, 0.2263], ["Si", 0.8333, 0.6667, 0.2263], ["Si", 0.8333, 0.1667, 0.2263], ["C", 0.1667, 0.6667, 0.2405], ["C", 0.3333, 0.0, 0.2405], ["C", 0.1667, 0.1667, 0.2405], ["C", 0.3333, 0.5, 0.2405], ["C", 0.5, 0.8333, 0.2405], ["C", 0.5, 0.3333, 0.2405], ["C", 0.6667, 0.6667, 0.2405], ["C", 0.8333, 0.0, 0.2405], ["C", 0.6667, 0.1667, 0.2405], ["C", 0.8333, 0.5, 0.2405], ["C", 0.0, 0.8333, 0.2405], ["C", 0.0, 0.3333, 0.2405], ["H", 0.1667, 0.6667, 0.2646], ["H", 0.3333, 0.0, 0.2646], ["H", 0.1667, 0.1667, 0.2646], ["H", 0.3333, 0.5, 0.2646], ["H", 0.5, 0.8333, 0.2646], ["H", 0.5, 0.3333, 0.2646], ["H", 0.6667, 0.6667, 0.2646], ["H", 0.8333, 0.0, 0.2646], ["H", 0.6667, 0.1667, 0.2646], ["H", 0.8333, 0.5, 0.2646], ["H", 0.0, 0.8333, 0.2646], ["H", 0.0, 0.3333, 0.2646], ["Be", 0.2449, 0.3951, 0.6862], ["Be", 0.9535, 0.9842, 0.8061], ["Be", 0.9675, 0.3168, 0.9491], ["O", 0.1056, 0.9437, 0.9152], ["O", 0.4842, 0.0231, 0.757], ["O", 0.4952, 0.1683, 0.6967], ["O", 0.3044, 0.6097, 0.75], ["O", 0.9883, 0.862, 0.8154], ["O", 0.684, 0.6975, 0.7341], ["O", 0.6567, 0.3197, 0.963], ["O", 0.8592, 0.1592, 0.9653], ["O", 0.1864, 0.9743, 0.7047], ["O", 0.7511, 0.6055, 0.8032], ["Be", 0.8181, 0.0365, 0.7124], ["Be", 0.8291, 0.7762, 0.7185], ["Be", 0.2148, 0.4769, 0.8125], ["Be", 0.6226, 0.5428, 0.7459], ["O", 0.8678, 0.0551, 0.7458], ["O", 0.1629, 0.2139, 0.743], ["O", 0.6034, 0.2665, 0.8556], ["Be", 0.3973, 0.3464, 0.7851], ["O", 0.8274, 0.7007, 0.6535], ["Be", 0.5905, 0.555, 0.8076], ["Ti", 0.975, 0.9852, 0.8936], ["Be", 0.3176, 0.8618, 0.8818], ["O", 0.5169, 0.5579, 0.9618], ["O", 0.4222, 0.9732, 0.8604], ["O", 0.1574, 0.459, 0.7038], ["Be", 0.1101, 0.9734, 0.949], ["O", 0.9597, 0.6058, 0.8328], ["O", 0.0063, 0.4935, 0.6526], ["O", 0.074, 0.4819, 0.8071], ["O", 0.8424, 0.0018, 0.9171], ["O", 0.3303, 0.1581, 0.6513], ["Be", 0.5063, 0.7459, 0.6702], ["Be", 0.6398, 0.3329, 0.8866], ["Be", 0.0097, 0.2002, 0.736], ["Ti", 0.3215, 0.9588, 0.6809], ["O", 0.8233, 0.3902, 0.7937], ["O", 0.8227, 0.8424, 0.8749], ["O", 0.6968, 0.0647, 0.8765], ["Be", 0.2409, 0.5171, 0.9453], ["O", 0.3384, 0.6692, 0.9626], ["O", 0.739, 0.4653, 0.9053], ["O", 0.5367, 0.7645, 0.9161], ["O", 0.8231, 0.1903, 0.6526], ["Be", 0.1769, 0.1013, 0.766], ["O", 0.5088, 0.385, 0.8108], ["O", 0.6722, 0.0461, 0.7064], ["O", 0.9627, 0.4553, 0.9653], ["O", 0.3376, 0.1574, 0.9617], ["Be", 0.8864, 0.5643, 0.7372], ["Be", 0.8911, 0.6954, 0.8204], ["O", 0.195, 0.8526, 0.652], ["O", 0.4562, 0.4571, 0.7538], ["O", 0.7924, 0.9589, 0.8034], ["O", 0.0389, 0.6554, 0.9194], ["O", 0.1875, 0.7141, 0.8711], ["O", 0.0255, 0.153, 0.8744], ["O", 0.0341, 0.3374, 0.7582], ["O", 0.8373, 0.6373, 0.9629], ["O", 0.3499, 0.3424, 0.7004], ["Be", 0.9111, 0.4338, 0.8245], ["O", 0.9093, 0.3415, 0.8533], ["O", 0.5101, 0.0152, 0.9643], ["O", 0.6442, 0.3227, 0.6527], ["O", 0.4545, 0.1148, 0.8091], ["O", 0.5881, 0.7972, 0.8492], ["Ti", 0.6705, 0.1871, 0.6808], ["Be", 0.1606, 0.822, 0.9273], ["Be", 0.1349, 0.4946, 0.7405], ["Ti", 0.1561, 0.6685, 0.8313], ["O", 0.9264, 0.331, 0.9161], ["O", 0.162, 0.3406, 0.6547], ["Be", 0.1274, 0.8877, 0.7997], ["Ti", 0.1319, 0.8258, 0.7308], ["Be", 0.5278, 0.262, 0.8258], ["O", 0.9369, 0.7196, 0.722], ["O", 0.1469, 0.928, 0.7651], ["O", 0.9785, 0.9932, 0.6516], ["O", 0.3643, 0.6777, 0.6526], ["O", 0.3566, 0.2014, 0.7648], ["O", 0.8286, 0.3349, 0.6995], ["O", 0.3186, 0.8528, 0.9168], ["O", 0.6607, 0.8241, 0.6527], ["O", 0.6943, 0.8511, 0.9648], ["O", 0.2358, 0.8445, 0.8131], ["Be", 0.5827, 0.0021, 0.735], ["O", 0.5096, 0.6375, 0.798], ["O", 0.1562, 0.8631, 0.9631], ["Be", 0.4099, 0.9662, 0.8248], ["Be", 0.3682, 0.7365, 0.9251], ["O", 0.5052, 0.8893, 0.8096], ["Be", 0.9815, 0.0465, 0.6832], ["Be", 0.3406, 0.6938, 0.7193], ["O", 0.2418, 0.5737, 0.9144], ["Be", 0.753, 0.4786, 0.7847], ["O", 0.4964, 0.4724, 0.6519], ["Be", 0.4353, 0.1178, 0.7751], ["Be", 0.576, 0.71, 0.9464], ["Be", 0.9707, 0.429, 0.7765], ["Be", 0.1261, 0.2699, 0.7763], ["O", 0.2862, 0.8092, 0.7103], ["Ti", 0.9891, 0.3573, 0.6798], ["O", 0.5501, 0.181, 0.9059], ["O", 0.1498, 0.3668, 0.9621], ["Be", 0.6539, 0.9052, 0.8215], ["O", 0.3012, 0.6101, 0.8322], ["Ti", 0.896, 0.2253, 0.8815], ["Be", 0.3332, 0.304, 0.7366], ["O", 0.4973, 0.0096, 0.6535], ["Ti", 0.6684, 0.8745, 0.8854], ["Ti", 0.5031, 0.1592, 0.9442], ["Be", 0.8145, 0.8331, 0.664], ["Be", 0.3876, 0.5466, 0.7714], ["Be", 0.7652, 0.9657, 0.7696], ["O", 0.7301, 0.4871, 0.7498], ["Ti", 0.463, 0.3083, 0.6738], ["Be", 0.1413, 0.6195, 0.9], ["O", 0.9735, 0.1728, 0.6987], ["O", 0.9929, 0.0009, 0.9646], ["Be", 0.8407, 0.0041, 0.9519], ["O", 0.8498, 0.9037, 0.6978], ["O", 0.0821, 0.1176, 0.7924], ["O", 0.6026, 0.8824, 0.7546], ["O", 0.4868, 0.7337, 0.7044], ["Ti", 0.8651, 0.5201, 0.9346], ["Be", 0.5862, 0.7617, 0.731], ["Be", 0.5019, 0.9112, 0.7763], ["Be", 0.4601, 0.7071, 0.8233], ["O", 0.0266, 0.5655, 0.7478], ["O", 0.2682, 0.3971, 0.7916], ["Be", 0.5619, 0.1107, 0.8713]]}, "structure_after_r2scan": {"lattice_angstrom": [[9.228, 5.328, 0.0], [-9.228, 5.328, 0.0], [0.0, 0.0, 44.498]], "sites_fractional": [["Si", 0.0014, 0.5, 0.616], ["Si", 0.1689, 0.8335, 0.6152], ["Si", 0.998, 0.9995, 0.6153], ["Si", 0.167, 0.3347, 0.6172], ["Si", 0.3376, 0.6673, 0.6165], ["Si", 0.3311, 0.1633, 0.6135], ["Si", 0.4993, 0.4955, 0.6154], ["Si", 0.6626, 0.8303, 0.615], ["Si", 0.4998, 0.0004, 0.6159], ["Si", 0.6643, 0.3325, 0.6155], ["Si", 0.8318, 0.6704, 0.6177], ["Si", 0.8315, 0.169, 0.6156], ["C", 0.1682, 0.6659, 0.6024], ["C", 0.3339, 0.999, 0.6009], ["C", 0.165, 0.1671, 0.6023], ["C", 0.3331, 0.4984, 0.6022], ["C", 0.5, 0.8352, 0.6014], ["C", 0.4988, 0.3306, 0.6006], ["C", 0.6643, 0.6645, 0.6015], ["C", 0.8308, 0.0001, 0.6021], ["C", 0.6655, 0.1669, 0.6015], ["C", 0.8331, 0.5018, 0.6035], ["C", 0.0012, 0.8337, 0.6021], ["C", 0.0006, 0.3328, 0.6019], ["Si", 0.167, 0.6663, 0.5596], ["Si", 0.3336, 0.9996, 0.5589], ["Si", 0.1661, 0.167, 0.5594], ["Si", 0.3331, 0.4996, 0.5597], ["Si", 0.5, 0.8338, 0.5593], ["Si", 0.5, 0.3329, 0.5588], ["Si", 0.666, 0.6659, 0.5594], ["Si", 0.8325, 0.0, 0.5594], ["Si", 0.6662, 0.1664, 0.5592], ["Si", 0.8332, 0.5007, 0.56], ["Si", 0.0001, 0.833, 0.5596], ["Si", 0.0004, 0.3332, 0.5595], ["C", 0.1667, 0.5, 0.5452], ["C", 0.3333, 0.8333, 0.5452], ["C", 0.1667, 1.0, 0.5452], ["C", 0.3333, 0.3333, 0.5452], ["C", 0.5, 0.6667, 0.5452], ["C", 0.5, 0.1667, 0.5452], ["C", 0.6667, 0.5, 0.5452], ["C", 0.8333, 0.8333, 0.5452], ["C", 0.6667, 1.0, 0.5452], ["C", 0.8333, 0.3333, 0.5452], ["C", 0.0, 0.6667, 0.5452], ["C", 0.0, 0.1667, 0.5452], ["Si", 0.1667, 0.5, 0.5027], ["Si", 0.3333, 0.8333, 0.5027], ["Si", 0.1667, 1.0, 0.5027], ["Si", 0.3333, 0.3333, 0.5027], ["Si", 0.5, 0.6667, 0.5027], ["Si", 0.5, 0.1667, 0.5027], ["Si", 0.6667, 0.5, 0.5027], ["Si", 0.8333, 0.8333, 0.5027], ["Si", 0.6667, 1.0, 0.5027], ["Si", 0.8333, 0.3333, 0.5027], ["Si", 0.0, 0.6667, 0.5027], ["Si", 0.0, 0.1667, 0.5027], ["C", 0.1667, 0.6667, 0.4885], ["C", 0.3333, 0.0, 0.4885], ["C", 0.1667, 0.1667, 0.4885], ["C", 0.3333, 0.5, 0.4885], ["C", 0.5, 0.8333, 0.4885], ["C", 0.5, 0.3333, 0.4885], ["C", 0.6667, 0.6667, 0.4885], ["C", 0.8333, 0.0, 0.4885], ["C", 0.6667, 0.1667, 0.4885], ["C", 0.8333, 0.5, 0.4885], ["C", 0.0, 0.8333, 0.4885], ["C", 0.0, 0.3333, 0.4885], ["Si", 0.1667, 0.6667, 0.4461], ["Si", 0.3333, 0.0, 0.4461], ["Si", 0.1667, 0.1667, 0.4461], ["Si", 0.3333, 0.5, 0.4461], ["Si", 0.5, 0.8333, 0.4461], ["Si", 0.5, 0.3333, 0.4461], ["Si", 0.6667, 0.6667, 0.4461], ["Si", 0.8333, 0.0, 0.4461], ["Si", 0.6667, 0.1667, 0.4461], ["Si", 0.8333, 0.5, 0.4461], ["Si", 0.0, 0.8333, 0.4461], ["Si", 0.0, 0.3333, 0.4461], ["C", 1.0, 0.5, 0.4321], ["C", 0.1667, 0.8333, 0.4321], ["C", 0.0, 0.0, 0.4321], ["C", 0.1667, 0.3333, 0.4321], ["C", 0.3333, 0.6667, 0.4321], ["C", 0.3333, 0.1667, 0.4321], ["C", 0.5, 0.5, 0.4321], ["C", 0.6667, 0.8333, 0.4321], ["C", 0.5, 1.0, 0.4321], ["C", 0.6667, 0.3333, 0.4321], ["C", 0.8333, 0.6667, 0.4321], ["C", 0.8333, 0.1667, 0.4321], ["Si", 1.0, 0.5, 0.3895], ["Si", 0.1667, 0.8333, 0.3895], ["Si", 0.0, 0.0, 0.3895], ["Si", 0.1667, 0.3333, 0.3895], ["Si", 0.3333, 0.6667, 0.3895], ["Si", 0.3333, 0.1667, 0.3895], ["Si", 0.5, 0.5, 0.3895], ["Si", 0.6667, 0.8333, 0.3895], ["Si", 0.5, 1.0, 0.3895], ["Si", 0.6667, 0.3333, 0.3895], ["Si", 0.8333, 0.6667, 0.3895], ["Si", 0.8333, 0.1667, 0.3895], ["C", 0.1667, 0.6667, 0.3753], ["C", 0.3333, 0.0, 0.3753], ["C", 0.1667, 0.1667, 0.3753], ["C", 0.3333, 0.5, 0.3753], ["C", 0.5, 0.8333, 0.3753], ["C", 0.5, 0.3333, 0.3753], ["C", 0.6667, 0.6667, 0.3753], ["C", 0.8333, 0.0, 0.3753], ["C", 0.6667, 0.1667, 0.3753], ["C", 0.8333, 0.5, 0.3753], ["C", 0.0, 0.8333, 0.3753], ["C", 0.0, 0.3333, 0.3753], ["H", 0.1667, 0.6667, 0.3513], ["H", 0.3333, 0.0, 0.3513], ["H", 0.1667, 0.1667, 0.3513], ["H", 0.3333, 0.5, 0.3513], ["H", 0.5, 0.8333, 0.3513], ["H", 0.5, 0.3333, 0.3513], ["H", 0.6667, 0.6667, 0.3513], ["H", 0.8333, 0.0, 0.3513], ["H", 0.6667, 0.1667, 0.3513], ["H", 0.8333, 0.5, 0.3513], ["H", 0.0, 0.8333, 0.3513], ["H", 0.0, 0.3333, 0.3513], ["Si", 0.9932, 0.4921, 0.0009], ["Si", 0.1645, 0.8355, 0.9995], ["Si", 0.9979, 0.9987, 0.0016], ["Si", 0.1646, 0.3379, 0.9992], ["Si", 0.334, 0.6679, 0.9995], ["Si", 0.336, 0.1684, 0.999], ["Si", 0.5035, 0.5104, 0.9976], ["Si", 0.6711, 0.8346, 0.0016], ["Si", 0.5016, 0.0004, 0.0011], ["Si", 0.6671, 0.333, 0.0006], ["Si", 0.8334, 0.6623, 0.9993], ["Si", 0.8358, 0.1644, 0.0017], ["C", 0.1641, 0.666, 0.0122], ["C", 0.3333, 0.0002, 0.014], ["C", 0.1678, 0.1692, 0.0123], ["C", 0.3334, 0.5011, 0.0135], ["C", 0.5009, 0.8331, 0.0138], ["C", 0.5006, 0.338, 0.0125], ["C", 0.6701, 0.6677, 0.0142], ["C", 0.834, 0.9995, 0.0159], ["C", 0.6685, 0.1669, 0.0145], ["C", 0.8318, 0.4981, 0.0149], ["C", 0.9984, 0.8318, 0.0143], ["C", 0.9999, 0.3318, 0.0156], ["Si", 0.166, 0.6665, 0.0559], ["Si", 0.3331, 1.0, 0.0564], ["Si", 0.1674, 0.1677, 0.056], ["Si", 0.3333, 0.4998, 0.056], ["Si", 0.4998, 0.8329, 0.0565], ["Si", 0.5, 0.3347, 0.0558], ["Si", 0.6674, 0.6664, 0.0564], ["Si", 0.8333, 0.9996, 0.0575], ["Si", 0.6672, 0.1669, 0.0568], ["Si", 0.8327, 0.4995, 0.0569], ["Si", 0.9991, 0.8325, 0.0566], ["Si", 0.0001, 0.3331, 0.0572], ["C", 0.1667, 0.5, 0.0706], ["C", 0.3333, 0.8333, 0.0706], ["C", 0.1667, 1.0, 0.0706], ["C", 0.3333, 0.3333, 0.0706], ["C", 0.5, 0.6667, 0.0706], ["C", 0.5, 0.1667, 0.0706], ["C", 0.6667, 0.5, 0.0706], ["C", 0.8333, 0.8333, 0.0706], ["C", 0.6667, 1.0, 0.0706], ["C", 0.8333, 0.3333, 0.0706], ["C", 0.0, 0.6667, 0.0706], ["C", 0.0, 0.1667, 0.0706], ["Si", 0.1667, 0.5, 0.1132], ["Si", 0.3333, 0.8333, 0.1132], ["Si", 0.1667, 1.0, 0.1132], ["Si", 0.3333, 0.3333, 0.1132], ["Si", 0.5, 0.6667, 0.1132], ["Si", 0.5, 0.1667, 0.1132], ["Si", 0.6667, 0.5, 0.1132], ["Si", 0.8333, 0.8333, 0.1132], ["Si", 0.6667, 1.0, 0.1132], ["Si", 0.8333, 0.3333, 0.1132], ["Si", 0.0, 0.6667, 0.1132], ["Si", 0.0, 0.1667, 0.1132], ["C", 0.1667, 0.6667, 0.1273], ["C", 0.3333, 0.0, 0.1273], ["C", 0.1667, 0.1667, 0.1273], ["C", 0.3333, 0.5, 0.1273], ["C", 0.5, 0.8333, 0.1273], ["C", 0.5, 0.3333, 0.1273], ["C", 0.6667, 0.6667, 0.1273], ["C", 0.8333, 0.0, 0.1273], ["C", 0.6667, 0.1667, 0.1273], ["C", 0.8333, 0.5, 0.1273], ["C", 0.0, 0.8333, 0.1273], ["C", 0.0, 0.3333, 0.1273], ["Si", 0.1667, 0.6667, 0.1698], ["Si", 0.3333, 0.0, 0.1698], ["Si", 0.1667, 0.1667, 0.1698], ["Si", 0.3333, 0.5, 0.1698], ["Si", 0.5, 0.8333, 0.1698], ["Si", 0.5, 0.3333, 0.1698], ["Si", 0.6667, 0.6667, 0.1698], ["Si", 0.8333, 0.0, 0.1698], ["Si", 0.6667, 0.1667, 0.1698], ["Si", 0.8333, 0.5, 0.1698], ["Si", 0.0, 0.8333, 0.1698], ["Si", 0.0, 0.3333, 0.1698], ["C", 1.0, 0.5, 0.1838], ["C", 0.1667, 0.8333, 0.1838], ["C", 0.0, 0.0, 0.1838], ["C", 0.1667, 0.3333, 0.1838], ["C", 0.3333, 0.6667, 0.1838], ["C", 0.3333, 0.1667, 0.1838], ["C", 0.5, 0.5, 0.1838], ["C", 0.6667, 0.8333, 0.1838], ["C", 0.5, 1.0, 0.1838], ["C", 0.6667, 0.3333, 0.1838], ["C", 0.8333, 0.6667, 0.1838], ["C", 0.8333, 0.1667, 0.1838], ["Si", 1.0, 0.5, 0.2263], ["Si", 0.1667, 0.8333, 0.2263], ["Si", 0.0, 0.0, 0.2263], ["Si", 0.1667, 0.3333, 0.2263], ["Si", 0.3333, 0.6667, 0.2263], ["Si", 0.3333, 0.1667, 0.2263], ["Si", 0.5, 0.5, 0.2263], ["Si", 0.6667, 0.8333, 0.2263], ["Si", 0.5, 1.0, 0.2263], ["Si", 0.6667, 0.3333, 0.2263], ["Si", 0.8333, 0.6667, 0.2263], ["Si", 0.8333, 0.1667, 0.2263], ["C", 0.1667, 0.6667, 0.2405], ["C", 0.3333, 0.0, 0.2405], ["C", 0.1667, 0.1667, 0.2405], ["C", 0.3333, 0.5, 0.2405], ["C", 0.5, 0.8333, 0.2405], ["C", 0.5, 0.3333, 0.2405], ["C", 0.6667, 0.6667, 0.2405], ["C", 0.8333, 0.0, 0.2405], ["C", 0.6667, 0.1667, 0.2405], ["C", 0.8333, 0.5, 0.2405], ["C", 0.0, 0.8333, 0.2405], ["C", 0.0, 0.3333, 0.2405], ["H", 0.1667, 0.6667, 0.2646], ["H", 0.3333, 0.0, 0.2646], ["H", 0.1667, 0.1667, 0.2646], ["H", 0.3333, 0.5, 0.2646], ["H", 0.5, 0.8333, 0.2646], ["H", 0.5, 0.3333, 0.2646], ["H", 0.6667, 0.6667, 0.2646], ["H", 0.8333, 0.0, 0.2646], ["H", 0.6667, 0.1667, 0.2646], ["H", 0.8333, 0.5, 0.2646], ["H", 0.0, 0.8333, 0.2646], ["H", 0.0, 0.3333, 0.2646], ["Be", 0.2473, 0.3881, 0.6857], ["Be", 0.95, 0.9597, 0.8053], ["Be", 0.9685, 0.3106, 0.9494], ["O", 0.0936, 0.9241, 0.915], ["O", 0.4699, 0.9908, 0.756], ["O", 0.499, 0.1659, 0.6968], ["O", 0.3091, 0.5928, 0.7505], ["O", 0.9837, 0.8366, 0.8144], ["O", 0.6848, 0.6791, 0.7335], ["O", 0.6632, 0.3226, 0.963], ["O", 0.8569, 0.1535, 0.9652], ["O", 0.1954, 0.9588, 0.7055], ["O", 0.7481, 0.5762, 0.8025], ["Be", 0.8139, 0.0275, 0.7125], ["Be", 0.8291, 0.7654, 0.7175], ["Be", 0.214, 0.4492, 0.8131], ["Be", 0.6286, 0.5253, 0.7456], ["O", 0.8646, 0.0462, 0.7458], ["O", 0.1603, 0.196, 0.7427], ["O", 0.5975, 0.246, 0.8555], ["Be", 0.3972, 0.3223, 0.7844], ["O", 0.8267, 0.696, 0.6533], ["Be", 0.5879, 0.528, 0.8076], ["Ti", 0.9686, 0.9705, 0.8935], ["Be", 0.3118, 0.8415, 0.8813], ["O", 0.5137, 0.5512, 0.962], ["O", 0.4175, 0.9512, 0.8598], ["O", 0.1684, 0.4611, 0.7037], ["Be", 0.0807, 0.939, 0.9487], ["O", 0.9559, 0.581, 0.832], ["O", 0.0078, 0.4904, 0.6526], ["O", 0.0671, 0.4438, 0.8093], ["O", 0.8383, 0.9926, 0.9167], ["O", 0.3301, 0.1564, 0.6509], ["Be", 0.5064, 0.7343, 0.6695], ["Be", 0.6356, 0.3148, 0.8866], ["Be", 0.0085, 0.1873, 0.7354], ["Ti", 0.32, 0.9384, 0.6813], ["O", 0.8191, 0.36, 0.7943], ["O", 0.8159, 0.8256, 0.8755], ["O", 0.689, 0.0465, 0.8773], ["Be", 0.2421, 0.5078, 0.9459], ["O", 0.3365, 0.6629, 0.9626], ["O", 0.7342, 0.4485, 0.9055], ["O", 0.5313, 0.7524, 0.9163], ["O", 0.8258, 0.1883, 0.6526], ["Be", 0.1744, 0.0768, 0.7651], ["O", 0.5029, 0.3589, 0.8108], ["O", 0.6685, 0.0354, 0.7062], ["O", 0.9601, 0.4501, 0.9649], ["O", 0.3498, 0.1641, 0.9619], ["Be", 0.8944, 0.5579, 0.7349], ["Be", 0.8873, 0.6711, 0.8197], ["O", 0.1929, 0.8436, 0.6518], ["O", 0.4606, 0.4372, 0.7538], ["O", 0.7898, 0.9367, 0.8024], ["O", 0.0335, 0.6419, 0.9194], ["O", 0.1824, 0.6914, 0.8709], ["O", 0.0199, 0.1363, 0.8734], ["O", 0.0335, 0.3255, 0.7575], ["O", 0.8362, 0.6391, 0.9626], ["O", 0.3464, 0.3312, 0.7003], ["Be", 0.9011, 0.4102, 0.8263], ["O", 0.8961, 0.3183, 0.8544], ["O", 0.509, 0.0134, 0.9642], ["O", 0.644, 0.3181, 0.6526], ["O", 0.4493, 0.0892, 0.8084], ["O", 0.5848, 0.7793, 0.849], ["Ti", 0.6691, 0.1804, 0.6808], ["Be", 0.1577, 0.8084, 0.9273], ["Be", 0.1373, 0.4889, 0.7417], ["Ti", 0.1529, 0.6412, 0.8316], ["O", 0.9316, 0.3169, 0.916], ["O", 0.1608, 0.3358, 0.6546], ["Be", 0.1234, 0.8613, 0.799], ["Ti", 0.132, 0.7975, 0.7309], ["Be", 0.5203, 0.2359, 0.8256], ["O", 0.9377, 0.7113, 0.7202], ["O", 0.1468, 0.9063, 0.7649], ["O", 0.9763, 0.9886, 0.6517], ["O", 0.3647, 0.676, 0.6522], ["O", 0.3535, 0.1786, 0.764], ["O", 0.8315, 0.3298, 0.6993], ["O", 0.3121, 0.8368, 0.9162], ["O", 0.6608, 0.8198, 0.6525], ["O", 0.6895, 0.8464, 0.9647], ["O", 0.2301, 0.8155, 0.8128], ["Be", 0.5743, 0.9781, 0.7341], ["O", 0.5104, 0.6144, 0.7984], ["O", 0.1512, 0.8534, 0.963], ["Be", 0.4073, 0.941, 0.8241], ["Be", 0.3629, 0.7233, 0.9254], ["O", 0.5009, 0.864, 0.8084], ["Be", 0.9783, 0.0396, 0.6832], ["Be", 0.3297, 0.6564, 0.7165], ["O", 0.2386, 0.5596, 0.9148], ["Be", 0.7575, 0.4551, 0.7835], ["O", 0.4941, 0.4673, 0.6519], ["Be", 0.4263, 0.0892, 0.7744], ["Be", 0.5724, 0.7031, 0.947], ["Be", 0.9595, 0.3698, 0.7823], ["Be", 0.1283, 0.2468, 0.7759], ["O", 0.2879, 0.7868, 0.7086], ["Ti", 0.9918, 0.3553, 0.6794], ["O", 0.5427, 0.1647, 0.9056], ["O", 0.1474, 0.3596, 0.9623], ["Be", 0.6507, 0.8822, 0.8206], ["O", 0.2995, 0.5864, 0.8318], ["Ti", 0.8905, 0.205, 0.8826], ["Be", 0.3318, 0.2867, 0.7357], ["O", 0.5008, 0.0076, 0.6534], ["Ti", 0.6617, 0.8587, 0.8854], ["Ti", 0.508, 0.1606, 0.9445], ["Be", 0.8135, 0.8275, 0.6638], ["Be", 0.3896, 0.5263, 0.7714], ["Be", 0.7618, 0.9481, 0.7688], ["O", 0.7408, 0.4728, 0.749], ["Ti", 0.4634, 0.3019, 0.6735], ["Be", 0.1338, 0.6001, 0.9007], ["O", 0.9727, 0.1665, 0.6989], ["O", 0.9844, 0.9896, 0.9644], ["Be", 0.8347, 0.9974, 0.9518], ["O", 0.8468, 0.8956, 0.698], ["O", 0.0794, 0.0939, 0.7917], ["O", 0.601, 0.8619, 0.7534], ["O", 0.4837, 0.7064, 0.7033], ["Ti", 0.8578, 0.5143, 0.9357], ["Be", 0.5807, 0.7366, 0.7304], ["Be", 0.4918, 0.8796, 0.7749], ["Be", 0.4592, 0.6842, 0.8232], ["O", 0.0507, 0.5836, 0.7427], ["O", 0.2673, 0.3742, 0.7911], ["Be", 0.5548, 0.0907, 0.8715]]}, "definitions": "The barrier for holes is the channel's valence edge less the insulator's, and that for electrons is the insulator's conduction edge less the channel's. By our own rule, the glass's valence edge passes over one filled level for every 20 anions, which in oxides usually puts it 0.2 to 0.7 eV under the highest, and with nitrogen can put it further. Its conduction edge passes over up to as many empty levels that are spread over fewer than ten atoms.", "run_times": ["r²SCAN and HSE06 on the channel's crystal (8 atoms): 8 s on 16 vCPUs (Intel Xeon).", "melt, quench and vibrations of the glass with PET-MAD, 6 runs (132 atoms): 2,782 to 10,249 s each on 4 vCPUs (AMD EPYC).", "r²SCAN relaxation of the glass in the DFT code, 6 runs (132 atoms): 163 to 365 s each on 16 vCPUs (AMD EPYC, Intel Xeon).", "levels of the glass in the DFT code, once with HSE06 and twice with dielectric-dependent PBE0, 6 runs (132 atoms): 193 to 381 s each on 16 vCPUs (AMD EPYC).", "melt and quench of the insulator on the channel with PET-MAD, 10 runs (301 atoms): 972 to 2,276 s each on 16 vCPUs (AMD EPYC).", "r²SCAN relaxation of the stack in the DFT code, 10 runs (397 atoms): 148 to 316 s each on 16 vCPUs (AMD EPYC, Intel Xeon)."]}